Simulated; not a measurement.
{"formula": "Ir2Ga", "space_group": "C2/m", "property": "optical response and colour of a metal", "method": {"name": "r²SCAN", "program": "dft", "known_error": "In our tests on 21 metals, its reflectance near 633 nm missed the measured one by 4 percentage points in the median, but by 19 to 28 in copper, TiN and AuAl₂, and in an earlier test by 38 in VN."}, "notes": ["The spectrum is that of independent particles, without local fields or spin–orbit coupling. The free electrons' damping isn't calculated, but taken as 0.1 eV. The transitions between bands are smeared by 0.1 eV, and their lifetimes, which would smooth peaks and dips, are left out.", "A reflectance is a flat surface's at normal incidence, and the colour is that of its mirror reflection in daylight. They and ε are means over polarisations. The film is free-standing and has that mean ε, and the sunlight is AM1.5G. The sphere is far smaller than the wavelength, and a value for a range is a mean over photon energy.", "The lowest plasmon is taken as the first energy at which ε₁ rises through zero with an ε₂ under 2, or under 5 if that zero is sharp."], "caution": "The crystal's structure or ground state is in some doubt; see the notes after the results.", "structure": {"cell": {"a": 13.17, "b": 2.801, "c": 4.626, "beta": 91.35}, "sites": [["Ir", "2a", 0, 0, 0], ["Ir", "2d", 0, 0.5, 0.5], ["Ir", "4i", 0.1711, 0, 0.3685], ["Ga", "4i", 0.3419, 0, 0.1195]], "relaxed_in": "r²SCAN", "starting_structure": "a calculated one from the Alexandria database"}, "values": {"unscreened_plasma_energy_of_free_electrons_eV": 4.93, "least_unscreened_plasma_energy_over_polarisations_eV": 3.8, "polarisation_of_plasmon_and_onset": "in the direction in which the crystal conducts best", "lowest_plasmon_eV": null, "interband_onset_eV": null, "reflectance_percent": {"450 nm": 54, "550 nm": 61, "633 nm": 61, "650 nm": 61}, "permittivity_at_633_nm": {"ε1": -1.2, "ε2": 30}, "interband_ε2": {"0.5 eV": 77, "0.75 eV": 43, "1 eV": 36, "1.25 eV": 36, "1.5 eV": 32, "2 eV": 29, "3 eV": 18, "5 eV": 9.8}, "plasmonic_quality_−ε1/ε2_at_633_nm": 0.04, "colour_CIELAB": {"L*": 82, "a*": -1, "b*": 5, "C*": 5}, "sunlight_absorbed_by_an_opaque_piece_percent": 38, "daylight_through_a_10_nm_film_percent": 17, "width_of_hyperbolic_range_eV": 0.0, "absorption_of_a_small_sphere_in_water_um2_per_um3": {"400 to 700 nm": 12, "700 to 1350 nm": 4.1}, "mean_interband_ε2_from_800_to_2500_nm": 41}, "ground_state": {"method": "r²SCAN", "program": "dft", "energy_above_hull_meV_per_atom": 47, "magnetic_order": "none"}, "notes_on_the_results": {"notes": ["The free electrons' plasma energy is 4.93 eV (5.8 along b, 5.0 at 17° from c and 3.8 at 19° from a). The plasmon is given for light polarised in the direction in which the crystal conducts best. That polarisation's ε₁ first rises through zero at 1.82 eV, but with an ε₂ of 27 that is too damped to count as a plasmon. That polarisation has no plasmon up to 24 eV.", "For light polarised in the direction in which the crystal conducts best, the ε₂ of the transitions between bands is already over 1 at 0.3 eV, the lowest energy that is looked at, so no onset is given.", "At 633 nm, by axis, ε is −9.0 + 33i along a, 0.83 + 28i along b and 4.5 + 31i along c. Depending on the polarisation, the reflectance runs from 58 to 66%, a contrast of 7 points by the unrounded values.", "The absorption of a small sphere of it in water has no strong, clear peak between 0.5 and 5 eV, but rises to 54 μm² per μm³ by 5 eV. The sphere's plasmon needs ε₁ near −3.5 and a small ε₂.", "From 5.75 eV to 8 eV, the highest that is looked at, ε₁ is negative for one polarisation and positive for another, and that is the widest of several such stretches. But to count as hyperbolic it has to be larger in size than ε₂ in both, and no such range is 0.05 eV wide. Within that stretch it comes nearest at 6.04 eV, where ε is −1.4 + 7.6i along a and 0.98 + 7.2i along b.", "The remaining notes are on the crystal's structure and ground state.", "Another structure of this formula, one from Alexandria in space group P2/m, lies 15 meV per atom below the crystal."]}, "run_times": {"this_property": ["r²SCAN single point with independent-particle optics (6 atoms, 750 k-points, 96 bands, k·p interpolation between the k-points): 2.0 min on 4 vCPUs (AMD EPYC)."]}}